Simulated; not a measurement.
{"formula": "C2H8N2O3", "space_group": "Pna2_1", "property": "orbital make-up of the electronic states", "method": {"name": "r²SCAN+rVV10, with Löwdin's projections of the states", "program": "our DFT code", "known_error": "In our tests on 61 crystals, our DFT code and VASP agreed within 0.05 eV on a centre and 1 point on a share nine times in ten, but another choice of orbitals often changes a share by 10 to 60% of itself, and typically moves a centre by 0.1 eV, or by 0.3 for an early metal's d and 0.7 for a metal's p."}, "notes": ["Our DFT code projects the states on free atoms' orbitals, made orthogonal by Löwdin's method, and our own script averages over energy, so counts and shares are approximate.", "A shell's centre is the mean energy of the middle 80% of its filled states, over all its element's atoms, and its marks are the means around their 10% and 90% points. Its count includes its share of the bonds, so a formally empty shell has one too.", "Energies are from the valence-band top, and states are counted down to −12 eV. A shell may have gaps between its marks, so its centre is a mean and needn't be a level. Weight in a distant band can pull a mark far out, and the centre too.", "The shares of the highest filled and the lowest empty state are means over any states that are degenerate with them. Those within 0.3 eV can differ, since a flatter band nearby can outweigh that state.", "The rest of the states lies in shells that aren't named, such as most elements' outer s, or in no orbital, as between the atoms.", "The remaining notes are on the crystal's structure and ground state.", "In a crystal of molecules, the gap in r²SCAN+rVV10 was typically 35 to 45% narrower than by G₀W₀ in our tests."], "caution": "Some of these results are doubtful; see the notes after them.", "values": {"filled_shells": {"C 2p": {"electrons_per_atom": 3.2, "centre_eV": -4.7, "lower_mark_eV": -7.5, "upper_mark_eV": -3.4}, "H 1s": {"electrons_per_atom": 0.6, "centre_eV": -5.47, "lower_mark_eV": -10.9, "upper_mark_eV": -3.5}, "O 2p": {"electrons_per_atom": 4.5, "centre_eV": -2.87, "lower_mark_eV": -8.0, "upper_mark_eV": -0.3}, "N 2p": {"electrons_per_atom": 2.7, "centre_eV": -7.14, "lower_mark_eV": -9.5, "upper_mark_eV": -4.0}}, "shares_within_0.3_eV_of_the_valence_band_top_percent": {"O 2p": 98, "N 2p": 1, "the rest": 1}, "shares_within_0.3_eV_of_the_conduction_band_bottom_percent": {"O 2p": 55, "N 2p": 37, "H 1s": 2, "C 2p": 1, "the rest": 5}, "shares_of_the_highest_filled_state_percent": {"O 2p": 98, "N 2p": 1, "C 2p": 1, "the rest": 1}, "shares_of_the_lowest_empty_state_percent": {"O 2p": 54, "N 2p": 36, "H 1s": 3, "C 2p": 1, "the rest": 6}}, "structure": {"cell": {"a": 9.846, "b": 9.481, "c": 5.444}, "sites": [["C", "4a", 0.1827, 0.0572, 0], ["C", "4a", 0.2035, 0.925, 0.3889], ["H", "4a", 0.0951, -0.0042, 0.9418], ["H", "4a", 0.1222, 0.8511, 0.3464], ["H", "4a", 0.1405, 0.5201, 0.6942], ["H", "4a", 0.151, 0.148, 0.1079], ["H", "4a", 0.163, 0.0195, 0.4747], ["H", "4a", 0.2031, 0.3774, 0.5618], ["H", "4a", 0.2209, 0.3767, 1.0078], ["H", "4a", 0.2411, 0.0919, 0.8416], ["O", "4a", 0.0187, 0.3994, 0.2869], ["O", "4a", 0.0493, 0.235, 0.5598], ["O", "4a", 0.1523, 0.7265, 0.9104], ["N", "4a", 0.0285, 0.6982, 0.9201], ["N", "4a", 0.2303, 0.4671, 0.6558]], "relaxed_in": "r²SCAN+rVV10", "starting_structure": "a measured one from the Crystallography Open Database"}, "ground_state": {"method": "r²SCAN+rVV10", "program": "our DFT code", "energy_above_hull_meV_per_atom": 397, "magnetic_order": "none"}, "notes_on_the_results": {"notes": ["What a shell has below the lowest energy that is counted, as in the 2s bands of N, O and F, is left out, so its count can be short. That limit may run through a band here, so the marks and centres of H 1s may depend on it.", "The remaining notes are on the crystal's structure and ground state.", "Its volume ends 9% smaller than in the measured structure from which it began. The calculation leaves out thermal and zero-point expansion."]}, "run_times": {"this_property": ["Our DFT code, r²SCAN+rVV10 single point with density of states (60 atoms, 45 k-points, 360-point k-mesh for the density of states): 63 s on 16 vCPUs (AMD EPYC)."]}}